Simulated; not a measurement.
{"formula": "SrNi5Ge2", "space_group": "Immm", "property": "optical response and colour of a metal", "method": {"name": "r²SCAN", "program": "dft", "known_error": "In our tests on 21 metals, its reflectance near 633 nm missed the measured one by 4 percentage points in the median, but by 19 to 28 in copper, TiN and AuAl₂, and in an earlier test by 38 in VN."}, "notes": ["The spectrum is that of independent particles, without local fields or spin–orbit coupling. The free electrons' damping isn't calculated, but taken as 0.1 eV. The transitions between bands are smeared by 0.1 eV, and their lifetimes, which would smooth peaks and dips, are left out.", "A reflectance is a flat surface's at normal incidence, and the colour is that of its mirror reflection in daylight. They and ε are means over polarisations. The film is free-standing and has that mean ε, and the sunlight is AM1.5G. The sphere is far smaller than the wavelength, and a value for a range is a mean over photon energy.", "The lowest plasmon is taken as the first energy at which ε₁ rises through zero with an ε₂ under 2, or under 5 if that zero is sharp. The strongest peak of energy loss can lie far higher. Over 8 eV ε₁ often grazes zero, so the plasmon can be many eV wide, and another zero could have counted. Its energy hasn't been tested against measurement."], "structure": {"cell": {"a": 3.721, "b": 6.674, "c": 9.391}, "sites": [["Sr", "2a", 0, 0, 0], ["Ni", "2d", 0.5, 0, 0.5], ["Ni", "8l", 0, 0.1828, 0.3526], ["Ge", "4j", 0.5, 0, 0.2567]], "relaxed_in": "r²SCAN", "starting_structure": "a calculated one from the Alexandria database"}, "values": {"unscreened_plasma_energy_of_free_electrons_eV": 3.54, "least_unscreened_plasma_energy_over_polarisations_eV": 2.9, "polarisation_of_plasmon_and_onset": "along b", "lowest_plasmon_eV": 14.98, "interband_onset_eV": null, "reflectance_percent": {"450 nm": 50, "550 nm": 58, "633 nm": 62, "650 nm": 63}, "permittivity_at_633_nm": {"ε1": -8.0, "ε2": 16}, "interband_ε2": {"0.5 eV": 78, "0.75 eV": 54, "1 eV": 39, "1.25 eV": 34, "1.5 eV": 27, "2 eV": 15, "3 eV": 9.1, "5 eV": 5.2}, "plasmonic_quality_−ε1/ε2_at_633_nm": 0.5, "colour_CIELAB": {"L*": 81, "a*": 0, "b*": 7, "C*": 7}, "sunlight_absorbed_by_an_opaque_piece_percent": 38, "daylight_through_a_10_nm_film_percent": 30, "width_of_hyperbolic_range_eV": 0.0, "absorption_of_a_small_sphere_in_water_um2_per_um3": {"400 to 700 nm": 23, "700 to 1350 nm": 4.7}, "mean_interband_ε2_from_800_to_2500_nm": 44}, "ground_state": {"method": "r²SCAN", "program": "dft", "energy_above_hull_meV_per_atom": 98, "magnetic_order": "none"}, "notes_on_the_results": {"notes": ["The free electrons' plasma energy is 3.54 eV (3.1 along a, 4.4 along b and 2.9 along c). The plasmon is given for light polarised along b, where the crystal conducts best. That polarisation's ε₁ first rises through zero at 4.34 eV, but with an ε₂ of 5.6 that is too damped to count as a plasmon. The lowest zero that is sharp, or has little loss, is the plasmon at 14.98 eV.", "For light polarised along b, the ε₂ of the transitions between bands is already over 1 at 0.3 eV, the lowest energy that is looked at, so no onset is given. A clear window, in which it stays under 1 just above the plasmon, is looked for only where the plasmon lies under 5 eV.", "At 633 nm, depending on the polarisation, it reflects 61% along a, 63% along b and 62% along c, a contrast of 3 points by the unrounded values.", "The absorption of a small sphere of it in water has no strong, clear peak between 0.5 and 5 eV, but rises to 65 μm² per μm³ by 5 eV. The sphere's plasmon needs ε₁ near −3.5 and a small ε₂.", "From 5.56 eV to 6.81 eV, ε₁ is negative for one polarisation and positive for another, and that is the widest of several such stretches. But to count as hyperbolic it has to be larger in size than ε₂ in both, and no such range is 0.05 eV wide. Within that stretch it comes nearest at 6.00 eV, where ε is −0.83 + 4.9i along a, 0.43 + 4.9i along b and 1.2 + 6.1i along c."]}, "run_times": {"this_property": ["r²SCAN single point with independent-particle optics (8 atoms, 540 k-points, 270-point k-mesh for the optics, 132 bands, k·p interpolation between the k-points): 5.4 min on 4 vCPUs (Intel Xeon)."]}}